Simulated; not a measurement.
{"material": "amorphous Mg₅₀Zr₅₀ oxide", "nominal_atomic_percent": {"Mg": 20.0, "O": 60.0, "Zr": 20.0}, "how_its_cells_were_made": "The learned potential PET-MAD-S 1.6 cooled 6 melts of about 100 atoms (starting temperature 3500 to 3900 K) at 79 to 710 K/ps, with its pressure corrected to DFT's, to 45% of their starting temperature, and then to 300 K in a few ps. VASP, in r²SCAN+rVV10 without spin, then relaxed each glass's atoms and volume at 0 K. Springs kept the hot anions from pairing. So fast a quench leaves more disorder than a real glass has, and the composition may really crystallise or unmix.", "cells": 6, "density": {"method": "The volume that VASP's r²SCAN+rVV10 gave after the learned potential's quench.", "known_error": "It was 4% from the measured density (root mean square) in 45 oxide glasses and dense films.", "g_per_cm3": 4.54}, "thermal_conductivity": {"method": "Calculated by the harmonic theory of Allen and Feldman, in r²SCAN+rVV10 without spin, by our plane-wave PAW DFT code. That relaxed each cell's atoms again at its volume, to 0.003 eV/Å, and found its force constants by perturbation theory, at 500 eV and Γ. They were interpolated to 4×4×4 wavevectors, with the long-ranged forces of the Born charges. A mode's diffusivity sums its couplings to the others by the heat flux, and we gave that sum's delta function a Gaussian's standard deviation of 1.2 meV, which is four spacings of the lower half of the modes. The modes have Bose–Einstein statistics, and the structure is frozen at every temperature. Anharmonicity, the long free paths of sound waves, any electrons' heat and a film's interfaces are left out.", "known_error": "It usually reads low, and it failed its check on films. For about 55 bulk oxide glasses at room temperature, it gave a median 0.8 of the measured value, and 0.65 to 1.1 for eight in ten. About a quarter of those were measured as diffusivities, which we multiplied by our own heat capacities. For 19 oxide and nitride films the median was 0.8 too, but that range was 0.5 to 1.6, and it predicted the changes between one laboratory's films no better than assuming none. In–Zn and In–Ga–Zn oxides read 0.45 to 0.75, and no oxide of Hf or Zr could be checked. Other temperatures are nearly unchecked, and the cold values can be much lower still, as Si₃N₄'s was at 100 K.", "numerical_tests": "In tests on three to fourteen oxide cells each, other k-points, a higher cutoff or HSE06 moved the value at 300 K by under 2%. Twice the atoms moved Al₂O₃'s by 2%, and SiO₂'s by −1 ± 8%. VASP's force constants, with our own sum, agreed within 3% in two cells.", "cautions": ["Some of these results are doubtful; see the notes after them."], "at_300_k_w_per_m_k": 1.12, "its_standard_error_over_the_cells": 0.009, "by_cell_at_300_k_w_per_m_k": {"1": 1.11, "2": 1.15, "3": 1.11, "4": 1.13, "5": 1.08, "6": 1.13}, "thermal_diffusivity_at_300_k_mm2_per_s": 0.429, "by_temperature_w_per_m_k": {"100 K": 0.508, "150 K": 0.748, "200 K": 0.919, "250 K": 1.04, "300 K": 1.12, "400 K": 1.21, "500 K": 1.27, "600 K": 1.3}, "notes_on_the_results": {"cautions": ["In cell 1, the Bragg reflections are near or over our limit for a glass, so there may be some crystalline order."]}}, "minimum_thermal_conductivity": {"method": "Cahill and Pohl's formula, for comparison, with the speeds of sound from Voigt's averages of VASP's r²SCAN+rVV10 elastic constants. For those a learned potential proposed how the ions follow a strain.", "known_error": "For about 75 oxides and nitrides, the value at 300 K was a median 1.0 times the measured one, and 0.7 to 1.6 for eight in ten. Such cells' Young's moduli average about a fifth under the measured ones, so the speeds are probably a tenth low.", "longitudinal_and_transverse_speeds_km_per_s": [6.44, 3.43], "at_300_k_w_per_m_k": 1.2, "at_high_temperature_w_per_m_k": 1.4}, "thermodynamics": {"method": "Our harmonic sums over the same r²SCAN+rVV10 modes of our DFT code, at constant volume.", "known_error": "They weren't checked against measurements. They leave out anharmonicity, expansion, the glass transition and the configurational entropy.", "heat_capacity_j_per_g_k": {"100 K": 0.2, "150 K": 0.333, "200 K": 0.44, "250 K": 0.517, "300 K": 0.573, "400 K": 0.643, "500 K": 0.681, "600 K": 0.704}, "vibrational_entropy_at_300_k_j_per_k_and_mole_of_atoms": 17.6, "zero_point_energy_mev_per_atom": 69.9}, "vibrations": {"method": "Our sums over the same harmonic r²SCAN+rVV10 modes and Allen–Feldman diffusivities of our DFT code, with the cells pooled. A participation ratio is 1 where all atoms share a mode's energy equally.", "known_error": "They weren't checked against measurements. In four cells of various glasses, VASP's wavenumbers agreed within about 5 cm⁻¹ (root mean square). So small a cell describes the lowest band poorly, and overstates a localised mode's participation ratio.", "columns": ["per cent of the modes", "their mean diffusivity in mm²/s", "per cent of the conductivity at 300 K", "their mean participation ratio at Γ", "per cent of the infrared intensity at Γ, by the Born charges of every cell"], "by_wavenumber_per_cm": {"0 to 50": [0.7, 1.852, 4.2, 0.18, 0.1], "50 to 100": [4.1, 0.792, 9.8, 0.27, 0.9], "100 to 150": [7.2, 0.591, 12.8, 0.3, 1.9], "150 to 200": [8.4, 0.493, 12.2, 0.37, 3.4], "200 to 250": [8.6, 0.462, 11.2, 0.42, 6.1], "250 to 300": [8.7, 0.436, 10.2, 0.45, 9.1], "300 to 350": [9.0, 0.399, 9.1, 0.46, 12.5], "350 to 400": [9.2, 0.37, 8.2, 0.45, 14.1], "400 to 450": [9.3, 0.343, 7.1, 0.44, 16.5], "450 to 500": [8.5, 0.304, 5.3, 0.41, 13.0], "500 to 550": [7.3, 0.277, 3.8, 0.37, 9.3], "550 to 600": [6.1, 0.238, 2.5, 0.33, 5.6], "600 to 650": [4.1, 0.202, 1.3, 0.26, 3.1], "650 to 700": [3.9, 0.226, 1.2, 0.27, 2.1], "700 to 750": [2.9, 0.235, 0.8, 0.19, 1.0], "750 to 800": [1.7, 0.163, 0.3, 0.1, 1.0], "800 to 850": [0.2, 0.088, 0.0, 0.04, 0.2], "850 to 900": [0.1, 0.036, 0.0, 0.02, 0.1]}}, "dielectric_response": {"method": "Perturbation theory in r²SCAN+rVV10 by our DFT code, on a shifted 2×2×2 mesh, with the ions' part from the harmonic modes at Γ. One soft mode can dominate that part in a cell, so these are medians over every cell.", "known_error": "These weren't themselves checked against measurements. In 356 oxide cells both constants were a median 2% above those of a method in VASP, whose static constant erred by about 25% against measured oxides. That one was 1.6 to 1.8 times too high for five of nine films with much La or Zr, and only 0.4 to 0.6 of the four highest measured constants, those of Nb₂O₅, SrTa₂O₆, LaLuO₃ and a bismuth borate.", "electronic_dielectric_constant": 3.94, "static_dielectric_constant": 18.8, "mean_born_charges_e": {"Mg": 2.1, "O": -2.32, "Zr": 4.85}}, "notes_on_the_results": {"remarks": ["2 of the 6 melts showed Bragg peaks at first, and ended amorphous only when cooled again, faster."]}, "run_times": ["r²SCAN+rVV10 relaxation, perturbation theory with a field and Allen–Feldman sums in our DFT code, 6 runs (100 atoms): 435 to 534 s each on 16 vCPUs (AMD EPYC)."]}